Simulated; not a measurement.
{"step": "(EtCp)* → cyclo[C(CHCH3)CHCHCHCH]* + H*", "abbreviations": {"EtCp": "ethylcyclopentadienyl, C7H9"}, "face": "Ir(211)", "about": "Part of a network of reactions for the thermal atomic layer deposition of Ir on itself. The slab was cut from the crystal at rev-vdW-DF2's lattice (a = 3.859 Å), and is 8.5 Å thick, with its lowest 50% of atoms held. It has (111) terraces three atoms wide, between (100) steps. In rev-vdW-DF2's tests of this slab with Cl, CO and an adatom, a finer k-mesh than the energies' moved an energy of adsorption by up to 0.008 eV (0.4%), a wider cell (where the site was the same) by 0.009 eV (0.5%), and more held layers by 0.02 eV (1.2%), where the percentages are of those energies' mean size.", "method": "Plane-wave PAW DFT in our DFT code. rev-vdW-DF2 made the structures and vibrations, from starts that learned potentials proposed, and r²SCAN+rVV10, optB88-vdW and RPBE are single points on those structures. optB88-vdW is close kin to rev-vdW-DF2, so their agreement shows little, and RPBE has no dispersion, so it binds large fragments too weakly. A star marks what is adsorbed. Each fragment is alone in its cell on a clean face, where a film that grows is crowded and rough. Energies are electronic, with no zero-point energy unless they say so. The slab is Ir72, with its lowest 36 atoms held, in a cell of 1.09 nm² by 27.5 Å, with a dipole correction. Its k-mesh is 2×2 shifted for structures and 3×3 shifted for energies, which are extrapolated from a Gaussian smearing of 0.2 eV. Each energy had a search for lower electronic states. rev-vdW-DF2's also tested for a magnet, and the other methods have spin only where it found one. Wavenumbers are with the slab held still, so by the reduced mass the stretch of a bond to one of its atoms is too low, by up to about half where that atom is much the lighter. Reactants and products are each at their lowest found, and apart, from runs that aren't among those timed here. Atoms count as bonded within 1.22 times the sum of their covalent radii plus 0.1 Å, and hollows of different stacking aren't told apart.", "search": "The learned potential PET-MAD began 18 scans and 40 guesses with the bonds half made, and refined the lowest, which it also tried at 24 other places. Another learned potential climbed from 32 copies of the lowest tops. DFT tried 3 of the lowest paths, and a lower one may exist. Moves between sites and conformers are taken to be faster than the step. One calculator jumped between all these structures, which is the likely cause of any warning on its trajectory's energy.", "known_errors": ["Against 15 barriers of small molecules on Ru, Rh, Ir and NiAl, derived from measurements (three are those of functionals that match molecular beams, one of them RPBE), the mean absolute error was 0.41 eV (46% of the mean size) in rev-vdW-DF2, 0.50 (55%) in r²SCAN+rVV10, 0.35 (39%) in optB88-vdW and 0.16 (18%) in RPBE. On average rev-vdW-DF2 put the 7 from the gas 0.56 eV (77%) too low, the 5 splittings on the surface 0.29 eV (31%) too low and the 3 recombinations 0.28 eV (22%) too high. In rev-vdW-DF2, 29 differences between them of over 0.2 eV (0.87 on average) were 58% off, and 86% had the right sign. So rev-vdW-DF2 missed our pass mark (0.2 eV and 25%, with differences under 50% off and 85% right in sign). RPBE met it. Trends between faces are barely tested. No measured case had a halogen, a precursor or a large ligand, or was on Mo or a silicide.", "A random 162 steps were searched again on PET-MAD alone, about three times as hard and from another seed. In rev-vdW-DF2 its top was over 0.1 eV lower (about 14% of a typical barrier) in 24, and that much higher in 11. Only 10 of the lower ones were converged saddles that lead to the products, and those were at most 0.5 eV lower.", "As a test of the program alone, VASP made r²SCAN+rVV10 single points on the same structures for 1099 steps of smaller fragments without spin. Its barriers differed from our DFT code's by a mean 0.004 eV (0.6% of their mean size), and by at most 0.03."], "outcome": "The top is a saddle that was converged on DFT's forces, with a negative curvature along its mode. DFT relaxations from its two sides gave the structures before and after it. Those could stop at 0.05 eV/Å, so either may be a shelf and no true minimum.", "top_above_the_reactants_eV": {"rev-vdW-DF2": 0.4, "r²SCAN+rVV10": 0.42, "optB88-vdW": 0.37, "RPBE": 0.46, "range": "0.09 eV, 22% of their mean size (0.05 eV without RPBE)"}, "reaction_energy_eV": {"rev-vdW-DF2": -0.53, "r²SCAN+rVV10": -0.69, "optB88-vdW": -0.46, "RPBE": -0.24, "range": "0.45 eV, 94% of their mean size (0.23 eV without RPBE)", "signs": "agree"}, "rates": {"about": "By transition-state theory, at kT/h over the highest in free energy of the top and the two sides, with no tunnelling, diffusion or count of equivalent paths. Where two fragments meet, a constant is per site, and is to be multiplied by both coverages. The adsorbate's atoms vibrate harmonically on a rigid slab, with imaginary modes and those under 50 cm⁻¹ raised to that, which understates the entropy of what is loosely bound.", "°C": [200, 300, 400], "forward": {"rev-vdW-DF2_zero_point_change_to_the_top_eV": -0.15, "rev-vdW-DF2_prefactor_over_the_top_at_300_°C_per_s": "3.4e+12", "log10_rate_constant_per_s": {"rev-vdW-DF2": [9.8, 10.3, 10.7], "r²SCAN+rVV10": [9.6, 10.1, 10.5], "optB88-vdW": [10.1, 10.6, 10.9], "RPBE": [9.1, 9.8, 10.2], "range": [1.0, 0.8, 0.7], "range_without_RPBE": [0.5, 0.5, 0.4]}}, "backward": {"rev-vdW-DF2_zero_point_change_to_the_top_eV": -0.01, "rev-vdW-DF2_prefactor_over_the_top_at_300_°C_per_s": "9.2e+12", "log10_rate_constant_per_s": {"rev-vdW-DF2": [3.1, 4.8, 6.1], "r²SCAN+rVV10": [1.2, 3.3, 4.7], "optB88-vdW": [4.1, 5.7, 6.8], "RPBE": [5.6, 6.9, 7.8], "range": [4.4, 3.6, 3.1], "range_without_RPBE": [2.9, 2.4, 2.1]}}}, "in_rev-vdW-DF2": {"apart": {"(EtCp)*": "C to 1 Ir (×5)", "cyclo[C(CHCH3)CHCHCHCH]*": "C to 1 Ir (×5)", "H*": "H to 2 Ir"}, "along_the_path": {"before": {"eV_against_the_top_on_the_structures_mesh": -0.3, "parting_C5–H7_Å": 1.14, "bonded": "C to 1 Ir (×4)"}, "top": {"eV_against_the_top_on_the_structures_mesh": 0.0, "parting_C5–H7_Å": 1.72, "bonded": "H to 1 Ir; C to 1 Ir (×4)"}, "after": {"eV_against_the_top_on_the_structures_mesh": -0.01, "parting_C5–H7_Å": 2.05, "bonded": "H to 1 Ir; C to 1 Ir (×4)"}}, "at_the_top": {"bonds_to_the_slab_Å": {"H7–Ir(s)": [1.66], "C9–Ir(s)": [2.18], "C11–Ir(s)": [2.18], "C13–Ir(s)": [2.17], "C15–Ir(s)": [2.19]}, "own_bonds_Å": {"C1–C5": 1.5, "C5–C8": 1.38, "C8–C9": 1.47, "C9–C11": 1.44, "C11–C13": 1.49, "C8–C15": 1.47, "C13–C15": 1.45}, "bader_charge_e": -0.04, "bader_charges_e": {"C1": 0.03, "C5": -0.02, "C8": 0.01, "C9": -0.1, "C11": -0.09, "C13": -0.09, "C15": -0.1}, "work_function_eV": {"clean": 5.53, "with_it": 4.55}, "d_band_centre_of_the_bonded_atoms_when_clean_eV": -2.03, "largest_move_of_a_slab_atom_Å": 0.09, "wavenumbers_cm-1": "175i 65 118 149 158 181 233 318 383 398 464 513 592 624 634 684 750 788 800 806 826 886 890 939 954 988 1006 1038 1065 1171 1230 1271 1278 1334 1347 1358 1401 1423 1434 1619 2916 2973 3000 3044 3087 3094 3099 3107", "structure_Å": "C1 0.00 0.00 2.80; H2 0.77 0.77 2.65; H3 -0.28 0.01 3.87; H4 -0.88 0.29 2.22; C5 0.51 -1.35 2.41; H6 1.56 -1.58 2.61; H7 0.98 -0.93 0.81; C8 -0.32 -2.43 2.18; C9 -1.79 -2.40 2.10; H10 -2.37 -1.56 2.47; C11 -2.27 -3.77 2.09; H12 -3.24 -4.08 2.47; C13 -1.08 -4.67 2.09; H14 -1.13 -5.68 2.49; C15 0.10 -3.84 2.07; H16 1.08 -4.16 2.42; Ir(s) 1.48 -0.32 -0.66; Ir(s) -2.44 -2.92 0.08; Ir(s) -0.28 -4.66 0.08"}}, "run_times": ["a search for a fragment's poses with the learned potential PET-MAD (88 atoms): 563 s on 16 vCPUs (Intel Xeon).", "a search for a step's saddles with the learned potential PET-MAD (88 atoms): 1,128 s on 16 vCPUs (AMD EPYC).", "rev-vdW-DF2 search for a saddle and its ends in our DFT code, with the learned potential PET-MAD choosing the steps, 2 runs (88 atoms): 612 to 1,627 s each on 16 vCPUs (Intel Xeon).", "rev-vdW-DF2 relaxation of a slab in our DFT code (72 atoms): 37 s on 16 vCPUs (AMD EPYC).", "rev-vdW-DF2 single point on a slab in our DFT code, with a search for lower electronic states, 3 runs (72 to 88 atoms): 43 to 546 s each on 16 vCPUs (AMD EPYC).", "r²SCAN+rVV10 single point on a slab in our DFT code, with a search for lower electronic states, 2 runs (72 to 88 atoms): 302 to 347 s each on 16 vCPUs (AMD EPYC, Intel Xeon).", "optB88-vdW single point on a slab in our DFT code, with a search for lower electronic states, 2 runs (72 to 88 atoms): 75 to 76 s each on 16 vCPUs (AMD EPYC).", "RPBE single point on a slab in our DFT code, with a search for lower electronic states, 2 runs (72 to 88 atoms): 53 to 64 s each on 16 vCPUs (AMD EPYC).", "searches for saddles and their ends with a learned potential, and not DFT (88 atoms): 59 s on one shared H100.", "rev-vdW-DF2 force constants of an adsorbate by finite differences in our DFT code, 3 runs (88 atoms): 568 to 775 s each on 16 vCPUs (AMD EPYC, Intel Xeon)."]}